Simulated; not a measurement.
{"material": "amorphous Ga₂O₃ on monolayer MoS₂", "family": "amorphous insulators on monolayer channels", "design": {"channel": "MoS2", "host": "Ga", "guest": null, "share": 0.1, "nitrogen": 0}, "what": "one periodic stack of amorphous Ga₂O₃ and monolayer MoS₂, with two interfaces", "formula": "Ga54Mo12H8O85S24", "method": "A stack is periodic, with one perfect trigonal prismatic sheet of 12 formula units between the two faces of a film of the insulator. The film was melted and quenched alone by the learned potential PET-MAD, with every mass set to 25 u, and four hydrogens on each face, which extra anions balance (two H₂O in an oxide). Restraints kept it within 21 Å, the anions apart, and each hydrogen on an anion near its face. That potential, with D3's dispersion, laid the sheet on the film and set the stack's height. Then r²SCAN+rVV10 relaxed its atoms for up to about eight steps at Γ, and r²SCAN at one other k-point lined up the sheet and the film's middle by the potentials at their atoms. The insulator's edges are medians over 6 cells of the glass alone, which PET-MAD quenched and r²SCAN relaxed. They are from PBE0 with 1/ε∞ of exact exchange, in one snapshot of PET-MAD's zero-point and 300 K vibrations. The sheet is cut from the 2H crystal, as r²SCAN+rVV10 relaxes that. Its edges are the free sheet's in HSE06, each moved as spin–orbit coupling moves r²SCAN's. The code is our DFT code, but for the crystal, the spin–orbit shifts and the glass's ε∞, which are VASP's.", "check_against_measurements": {"summary": "This method failed its check, against 20 barriers for holes by photoemission on MoS₂ and WS₂ of one or more layers. A change of insulator was 1.31 eV off (root mean square), where 0.5 was allowed and predicting no change gives 1.28. The values were 1.0 eV off, and the worst, one each of TiO₂ and ZnO, 2.5 eV. Three changes of channel on silica were 0.95 eV off, against 0.57. Six conduction edges by internal photoemission were from 0.4 eV too low to 1.4 eV too high. These figures are from before hydrogen was tethered to the anions in the melt. The channel's gap, which the barrier for electrons subtracts, is unchecked, as are the density, the permittivity and the bonds.", "properties": {}}, "caveats": ["The barriers rest on the dipoles of the film's faces, which the potential and the assumed amount of hydrogen set, and the standard errors leave that out. The potential feels no long-range field, and nothing keeps a film unpolarised. So a stack's barriers are for the film's middle, between faces whose own can differ by 2 eV. An insulator that is grown on a sheet may meet it quite differently, and its screening of the sheet's gap isn't included.", "A stack has a gap if r²SCAN gives it over 0.3 eV at its one k-point. The others are averaged in, and the mean is unsound if they are the majority.", "By our own rule, a cell is partly crystallised if its cations' strongest Bragg peak is over half a perfect crystal's. Glassy ones have 0.15 to 0.4 of it, and some lie between.", "The hybrid's gaps of these glasses can miss those of real films by about 2 eV either way. Silica's is 9.9 eV against a measured 8.9 (Afanas'ev and Stesmans, 2000).", "The quick quench leaves defects in some films, such as molecules of water, or silicon with under four anions."], "this_stack": {"electron_barrier_ev": 0.426, "hole_barrier_ev": 2.171, "r2scan_gap_at_one_k_point_ev": 2.069}, "mean_of_all_stacks": {"electron_barrier_ev": 0.221, "hole_barrier_ev": 2.376, "percent_with_a_gap": 100.0}, "partly_crystallised": false, "strongest_bragg_peak_of_the_cations": 0.265, "closest_pair_across_without_hydrogen": {"atoms": "S–Ga", "angstrom": 2.71}, "hydrogens_on_no_anion": 0, "oxygens_with_two_or_more_hydrogens": 0, "quench_ps": 15.0, "structure_from_learned_potential": {"lattice_angstrom": [[11.0, 0.0, 0.0], [-5.5, 9.526, 0.0], [0.0, 0.0, 24.641]], "sites_fractional": [["Mo", 0.1742, 0.664, 0.0769], ["S", 0.8402, 0.3286, 0.0131], ["S", 0.841, 0.3313, 0.1396], ["Mo", 0.3415, 0.9968, 0.0761], ["S", 0.0089, 0.6624, 0.0127], ["S", 0.007, 0.6641, 0.139], ["Mo", 0.1737, 0.161, 0.0752], ["S", 0.8406, 0.829, 0.012], ["S", 0.8416, 0.83, 0.1381], ["Mo", 0.3408, 0.4973, 0.0767], ["S", 0.0079, 0.1647, 0.0126], ["S", 0.0081, 0.1618, 0.138], ["Mo", 0.5082, 0.8299, 0.0763], ["S", 0.1742, 0.4988, 0.0143], ["S", 0.1739, 0.4969, 0.1399], ["Mo", 0.5102, 0.3292, 0.0758], ["S", 0.1753, 0.996, 0.012], ["S", 0.1733, 0.9961, 0.1388], ["Mo", 0.6754, 0.6624, 0.0756], ["S", 0.3427, 0.3309, 0.0141], ["S", 0.3408, 0.3282, 0.1386], ["Mo", 0.8405, 0.9957, 0.0751], ["S", 0.5073, 0.6619, 0.0136], ["S", 0.5094, 0.6633, 0.1393], ["Mo", 0.6752, 0.163, 0.0767], ["S", 0.3412, 0.8298, 0.0134], ["S", 0.3419, 0.8312, 0.1399], ["Mo", 0.8414, 0.4962, 0.0758], ["S", 0.5102, 0.1622, 0.0134], ["S", 0.508, 0.164, 0.1395], ["Mo", 0.0078, 0.8295, 0.0752], ["S", 0.6754, 0.4957, 0.0124], ["S", 0.6754, 0.4969, 0.139], ["Mo", 0.0068, 0.3303, 0.0763], ["S", 0.6733, 0.9964, 0.0128], ["S", 0.6759, 0.9962, 0.1392], ["Ga", 0.3962, 0.5043, 0.6926], ["O", 0.2434, 0.5208, 0.7117], ["O", 0.0198, 0.4112, 0.4889], ["O", 0.558, 0.8464, 0.7225], ["O", 0.855, 0.6715, 0.6868], ["O", 0.4735, 0.3844, 0.4236], ["O", 0.4255, 0.356, 0.5282], ["Ga", 0.8385, 0.4521, 0.347], ["O", 0.1924, 0.6442, 0.8272], ["O", 0.4114, 0.6006, 0.8084], ["Ga", 0.5075, 0.9679, 0.7511], ["O", 0.5129, 0.2523, 0.8068], ["Ga", 0.5172, 0.2466, 0.2972], ["O", 0.6575, 0.9983, 0.6163], ["Ga", 0.3821, 0.4518, 0.4736], ["Ga", 0.5992, 0.8142, 0.6462], ["O", 0.9677, 0.8362, 0.8766], ["O", 0.4072, 0.7226, 0.6184], ["O", 0.5389, 0.0779, 0.2642], ["O", 0.2218, 0.3785, 0.43], ["O", 0.7526, 0.5422, 0.3809], ["O", 0.2587, 0.4359, 0.9117], ["Ga", 0.7075, 0.9726, 0.5377], ["O", 0.5172, 0.4099, 0.301], ["Ga", 0.0718, 0.3081, 0.8835], ["O", 0.3293, 0.1078, 0.2785], ["O", 0.2293, 0.6973, 0.5392], ["Ga", 0.7316, 0.8847, 0.75], ["O", 0.4359, 0.1209, 0.4857], ["O", 0.7639, 0.0602, 0.3339], ["O", 0.1025, 0.3352, 0.8076], ["Ga", 0.9635, 0.16, 0.3231], ["O", 0.0496, 0.0248, 0.7901], ["O", 0.9706, 0.4683, 0.7207], ["Ga", 0.3437, 0.0758, 0.5589], ["Ga", 0.9952, 0.6405, 0.713], ["O", 0.2964, 0.8641, 0.4356], ["O", 0.7821, 0.2876, 0.7895], ["O", 0.0213, 0.695, 0.4451], ["O", 0.1928, 0.8803, 0.3332], ["Ga", 0.5598, 0.5509, 0.808], ["O", 0.6595, 0.2184, 0.8853], ["O", 0.8893, 0.0155, 0.5755], ["O", 0.0236, 0.7421, 0.7782], ["O", 0.0906, 0.9754, 0.6793], ["O", 0.5854, 0.1258, 0.705], ["Ga", 0.7479, 0.6992, 0.5539], ["O", 0.4821, 0.7765, 0.9099], ["Ga", 0.2474, 0.951, 0.6876], ["O", 0.2258, 0.6186, 0.3892], ["Ga", 0.8884, 0.1716, 0.6014], ["Ga", 0.2601, 0.3145, 0.5718], ["Ga", 0.2397, 0.724, 0.6184], ["O", 0.2964, 0.4913, 0.5409], ["O", 0.9922, 0.4162, 0.9019], ["O", 0.4036, 0.8083, 0.3116], ["Ga", 0.7386, 0.1322, 0.8353], ["O", 0.3337, 0.3603, 0.6441], ["Ga", 0.4588, 0.1139, 0.8627], ["Ga", 0.2059, 0.8075, 0.8079], ["Ga", 0.9202, 0.8479, 0.6547], ["Ga", 0.5951, 0.3657, 0.5445], ["Ga", 0.0473, 0.0043, 0.5522], ["Ga", 0.0883, 0.4319, 0.4117], ["O", 0.7367, 0.5362, 0.8224], ["O", 0.9267, 0.8085, 0.5808], ["O", 0.573, 0.63, 0.6685], ["Ga", 0.067, 0.3978, 0.6721], ["O", 0.6319, 0.7719, 0.5661], ["Ga", 0.3458, 0.3207, 0.9051], ["Ga", 0.147, 0.7383, 0.3835], ["O", 0.7261, 0.3247, 0.2976], ["O", 0.0794, 0.2306, 0.7017], ["O", 0.0945, 0.5334, 0.6176], ["Ga", 0.7, 0.3598, 0.8357], ["Ga", 0.2003, 0.1767, 0.6717], ["O", 0.5499, 0.8872, 0.409], ["O", 0.529, 0.2056, 0.5869], ["Ga", 0.1792, 0.0494, 0.3251], ["Ga", 0.7531, 0.041, 0.4093], ["O", 0.8947, 0.2069, 0.2514], ["Ga", 0.8718, 0.7257, 0.8154], ["O", 0.4768, 0.1334, 0.3654], ["O", 0.7448, 0.4146, 0.4963], ["O", 0.1716, 0.9342, 0.5304], ["O", 0.5137, 0.9067, 0.5207], ["O", 0.0675, 0.3566, 0.336], ["Ga", 0.8213, 0.2968, 0.4803], ["O", 0.3354, 0.1455, 0.7046], ["Ga", 0.8271, 0.5721, 0.4505], ["O", 0.5421, 0.0004, 0.8246], ["Ga", 0.678, 0.5406, 0.6636], ["Ga", 0.4053, 0.6008, 0.8846], ["O", 0.3533, 0.9586, 0.6214], ["Ga", 0.5666, 0.4986, 0.3641], ["O", 0.0095, 0.6092, 0.327], ["Ga", 0.4943, 0.2792, 0.7352], ["O", 0.7389, 0.6664, 0.4794], ["O", 0.6867, 0.5268, 0.5884], ["Ga", 0.4909, 0.9882, 0.4575], ["O", 0.4719, 0.4376, 0.747], ["O", 0.4649, 0.6484, 0.4727], ["Ga", 0.3844, 0.9775, 0.3117], ["Ga", 0.4191, 0.7214, 0.3785], ["O", 0.2165, 0.1284, 0.5956], ["O", 0.4006, 0.1939, 0.9144], ["Ga", 0.1155, 0.1827, 0.4367], ["O", 0.9021, 0.4053, 0.4069], ["Ga", 0.6429, 0.7515, 0.4443], ["O", 0.7914, 0.1778, 0.5399], ["O", 0.956, 0.1537, 0.4037], ["O", 0.7906, 0.8909, 0.6793], ["O", 0.2597, 0.9656, 0.8508], ["O", 0.1303, 0.1644, 0.5079], ["Ga", 0.4017, 0.1883, 0.4217], ["Ga", 0.1246, 0.0238, 0.8551], ["Ga", 0.015, 0.1629, 0.7704], ["Ga", 0.7205, 0.1551, 0.2831], ["O", 0.8707, 0.141, 0.8873], ["O", 0.3177, 0.8971, 0.7472], ["O", 0.6828, 0.1428, 0.4419], ["Ga", 0.5516, 0.0787, 0.6308], ["O", 0.5617, 0.6653, 0.3752], ["O", 0.8678, 0.2603, 0.6602], ["O", 0.1392, 0.7599, 0.6688], ["Ga", 0.7808, 0.3045, 0.7147], ["O", 0.2158, 0.1162, 0.3978], ["Ga", 0.2234, 0.5243, 0.7865], ["Ga", 0.4269, 0.7101, 0.5411], ["O", 0.0297, 0.0508, 0.3], ["O", 0.7673, 0.9305, 0.4669], ["Ga", 0.1176, 0.4687, 0.5517], ["O", 0.8161, 0.063, 0.7795], ["O", 0.5048, 0.4962, 0.8807], ["O", 0.7192, 0.744, 0.7944], ["O", 0.1503, 0.1807, 0.8912], ["O", 0.6639, 0.385, 0.6974], ["Ga", 0.174, 0.7937, 0.4934], ["O", 0.0824, 0.3039, 0.5965], ["H", 0.8955, 0.1479, 0.2225], ["H", 0.1049, 0.4215, 0.3062], ["H", 0.4891, 0.8391, 0.2911], ["H", 0.0076, 0.6718, 0.3001], ["H", 0.9111, 0.8325, 0.9073], ["H", 0.8389, 0.1688, 0.9192], ["H", 0.0569, 0.5099, 0.8889], ["H", 0.4942, 0.8368, 0.8792]]}, "structure_after_r2scan": {"lattice_angstrom": [[11.0, 0.0, 0.0], [-5.5, 9.526, 0.0], [0.0, 0.0, 24.641]], "sites_fractional": [["Mo", 0.1707, 0.662, 0.08], ["S", 0.8364, 0.3271, 0.0158], ["S", 0.8372, 0.3297, 0.1428], ["Mo", 0.3376, 0.9952, 0.0794], ["S", 0.0049, 0.6611, 0.0156], ["S", 0.003, 0.6621, 0.1425], ["Mo", 0.1709, 0.1603, 0.0782], ["S", 0.8368, 0.8274, 0.0148], ["S", 0.8371, 0.8278, 0.1417], ["Mo", 0.3363, 0.4946, 0.0796], ["S", 0.004, 0.163, 0.0154], ["S", 0.0047, 0.1603, 0.1411], ["Mo", 0.5036, 0.8276, 0.0794], ["S", 0.17, 0.4965, 0.0168], ["S", 0.1702, 0.4948, 0.1434], ["Mo", 0.5052, 0.3275, 0.0787], ["S", 0.1717, 0.9942, 0.0148], ["S", 0.1699, 0.9946, 0.1422], ["Mo", 0.6701, 0.6604, 0.0787], ["S", 0.339, 0.3291, 0.016], ["S", 0.3372, 0.3264, 0.142], ["Mo", 0.8367, 0.9942, 0.0783], ["S", 0.5023, 0.6601, 0.0162], ["S", 0.5041, 0.6607, 0.1427], ["Mo", 0.6707, 0.1614, 0.08], ["S", 0.3373, 0.8282, 0.0161], ["S", 0.3379, 0.829, 0.1431], ["Mo", 0.837, 0.4947, 0.0788], ["S", 0.5059, 0.1604, 0.016], ["S", 0.5038, 0.1624, 0.1429], ["Mo", 0.0042, 0.8284, 0.0785], ["S", 0.671, 0.4941, 0.015], ["S", 0.6706, 0.4946, 0.1422], ["Mo", 0.0037, 0.3292, 0.0795], ["S", 0.6692, 0.9948, 0.0157], ["S", 0.6715, 0.994, 0.1427], ["Ga", 0.3975, 0.5054, 0.6925], ["O", 0.2449, 0.5221, 0.7115], ["O", 0.0213, 0.4125, 0.4879], ["O", 0.559, 0.8465, 0.7217], ["O", 0.8559, 0.6716, 0.6857], ["O", 0.4737, 0.3842, 0.4225], ["O", 0.4279, 0.3577, 0.5276], ["Ga", 0.8387, 0.452, 0.3453], ["O", 0.1946, 0.6468, 0.8268], ["O", 0.4116, 0.5993, 0.8085], ["Ga", 0.5086, 0.968, 0.7506], ["O", 0.5141, 0.2529, 0.8066], ["Ga", 0.518, 0.2456, 0.2965], ["O", 0.6586, 0.9987, 0.6153], ["Ga", 0.3829, 0.4522, 0.4728], ["Ga", 0.6001, 0.8147, 0.6453], ["O", 0.9663, 0.8407, 0.8749], ["O", 0.4086, 0.7239, 0.6173], ["O", 0.5388, 0.0747, 0.2632], ["O", 0.2227, 0.3793, 0.4295], ["O", 0.7529, 0.5415, 0.3798], ["O", 0.2592, 0.4381, 0.9125], ["Ga", 0.709, 0.9727, 0.5366], ["O", 0.5192, 0.4097, 0.2999], ["Ga", 0.0721, 0.3087, 0.8842], ["O", 0.3304, 0.1087, 0.2779], ["O", 0.2307, 0.6981, 0.5382], ["Ga", 0.7331, 0.8854, 0.7489], ["O", 0.4352, 0.1204, 0.485], ["O", 0.765, 0.0615, 0.3331], ["O", 0.1039, 0.3372, 0.8081], ["Ga", 0.9643, 0.1619, 0.3228], ["O", 0.0642, 0.0354, 0.7887], ["O", 0.9714, 0.469, 0.7202], ["Ga", 0.3441, 0.0762, 0.5583], ["Ga", 0.9963, 0.6415, 0.7124], ["O", 0.2968, 0.8653, 0.4345], ["O", 0.7823, 0.2863, 0.7887], ["O", 0.022, 0.6948, 0.4441], ["O", 0.1933, 0.8805, 0.3323], ["Ga", 0.5599, 0.5503, 0.8078], ["O", 0.6598, 0.2174, 0.8847], ["O", 0.891, 0.0168, 0.5739], ["O", 0.0246, 0.7437, 0.7774], ["O", 0.0913, 0.9764, 0.6781], ["O", 0.5865, 0.1256, 0.7043], ["Ga", 0.7485, 0.6984, 0.5531], ["O", 0.4864, 0.7781, 0.9095], ["Ga", 0.2482, 0.9521, 0.6869], ["O", 0.227, 0.6198, 0.389], ["Ga", 0.8898, 0.1726, 0.6001], ["Ga", 0.2626, 0.3165, 0.5714], ["Ga", 0.2413, 0.7256, 0.6176], ["O", 0.298, 0.4923, 0.5398], ["O", 0.9896, 0.4139, 0.9022], ["O", 0.4005, 0.8054, 0.3106], ["Ga", 0.7391, 0.1311, 0.8351], ["O", 0.3337, 0.3614, 0.6438], ["Ga", 0.4594, 0.1151, 0.8628], ["Ga", 0.2076, 0.8096, 0.8073], ["Ga", 0.9211, 0.848, 0.6538], ["Ga", 0.5968, 0.3659, 0.544], ["Ga", 0.0489, 0.0051, 0.5511], ["Ga", 0.0896, 0.4331, 0.4111], ["O", 0.7375, 0.536, 0.8227], ["O", 0.9271, 0.8088, 0.5799], ["O", 0.5734, 0.6302, 0.6671], ["Ga", 0.0686, 0.3992, 0.6715], ["O", 0.6333, 0.7723, 0.5649], ["Ga", 0.3456, 0.3218, 0.9063], ["Ga", 0.1478, 0.7388, 0.3824], ["O", 0.7252, 0.3222, 0.2969], ["O", 0.0797, 0.2321, 0.701], ["O", 0.0975, 0.5345, 0.6169], ["Ga", 0.7019, 0.3596, 0.8354], ["Ga", 0.2008, 0.1776, 0.6712], ["O", 0.549, 0.889, 0.407], ["O", 0.5304, 0.2058, 0.5861], ["Ga", 0.1797, 0.049, 0.3242], ["Ga", 0.7517, 0.0408, 0.408], ["O", 0.8977, 0.2107, 0.252], ["Ga", 0.8714, 0.7243, 0.8148], ["O", 0.4767, 0.1326, 0.3646], ["O", 0.7457, 0.4141, 0.4955], ["O", 0.1722, 0.9336, 0.5298], ["O", 0.5153, 0.9069, 0.5191], ["O", 0.0714, 0.3584, 0.3358], ["Ga", 0.8225, 0.2969, 0.4789], ["O", 0.3375, 0.1471, 0.703], ["Ga", 0.8281, 0.5707, 0.4493], ["O", 0.5432, 0.9995, 0.8238], ["Ga", 0.6783, 0.5404, 0.6633], ["Ga", 0.4069, 0.6018, 0.8849], ["O", 0.3541, 0.9586, 0.6205], ["Ga", 0.5673, 0.4982, 0.363], ["O", 0.0108, 0.6081, 0.3259], ["Ga", 0.4956, 0.2787, 0.7349], ["O", 0.7403, 0.6654, 0.4786], ["O", 0.6871, 0.5267, 0.5878], ["Ga", 0.4915, 0.9891, 0.4563], ["O", 0.4741, 0.4381, 0.7462], ["O", 0.4669, 0.649, 0.4717], ["Ga", 0.3846, 0.9767, 0.3106], ["Ga", 0.4201, 0.7218, 0.3777], ["O", 0.2179, 0.1298, 0.5946], ["O", 0.3992, 0.1936, 0.9145], ["Ga", 0.1162, 0.1833, 0.4356], ["O", 0.9023, 0.4064, 0.4057], ["Ga", 0.645, 0.7497, 0.4432], ["O", 0.7931, 0.1779, 0.5384], ["O", 0.956, 0.1554, 0.4034], ["O", 0.7915, 0.8913, 0.678], ["O", 0.2612, 0.9663, 0.8508], ["O", 0.1316, 0.1643, 0.5066], ["Ga", 0.4019, 0.188, 0.4209], ["Ga", 0.1283, 0.0275, 0.8552], ["Ga", 0.0184, 0.166, 0.7703], ["Ga", 0.7207, 0.1534, 0.2814], ["O", 0.8714, 0.1383, 0.8864], ["O", 0.319, 0.8993, 0.7465], ["O", 0.6825, 0.1434, 0.4409], ["Ga", 0.5528, 0.0792, 0.6299], ["O", 0.5619, 0.6644, 0.3743], ["O", 0.8687, 0.2625, 0.6586], ["O", 0.1404, 0.7604, 0.6682], ["Ga", 0.7822, 0.3048, 0.714], ["O", 0.2165, 0.1167, 0.3968], ["Ga", 0.2242, 0.5259, 0.7865], ["Ga", 0.4287, 0.7112, 0.5401], ["O", 0.0296, 0.0512, 0.3003], ["O", 0.7663, 0.9294, 0.4651], ["Ga", 0.1193, 0.4697, 0.5508], ["O", 0.8196, 0.063, 0.779], ["O", 0.5048, 0.4955, 0.8806], ["O", 0.7197, 0.7428, 0.7925], ["O", 0.1503, 0.1818, 0.8922], ["O", 0.6656, 0.3854, 0.6971], ["Ga", 0.1748, 0.794, 0.4923], ["O", 0.0838, 0.3046, 0.5951], ["H", 0.9092, 0.1646, 0.2206], ["H", 0.1029, 0.4233, 0.3059], ["H", 0.4784, 0.8293, 0.2863], ["H", 0.0136, 0.6672, 0.2965], ["H", 0.9097, 0.8377, 0.9055], ["H", 0.8372, 0.1557, 0.9201], ["H", 0.057, 0.5099, 0.8923], ["H", 0.4948, 0.8383, 0.8792]]}, "definitions": "The barrier for holes is the channel's valence edge less the insulator's, and that for electrons is the insulator's conduction edge less the channel's. By our own rule, the glass's valence edge passes over one filled level for every 20 anions, which in oxides usually puts it 0.2 to 0.7 eV under the highest, and with nitrogen can put it further. Its conduction edge passes over up to as many empty levels that are spread over fewer than ten atoms.", "run_times": ["r²SCAN and HSE06 on the channel in our DFT code, 2 runs (3 to 12 atoms): 8 to 30 s each on 16 vCPUs (AMD EPYC, Intel Xeon).", "melt, quench and vibrations of the glass with PET-MAD, 6 runs (125 atoms): 2,142 to 2,286 s each on 4 vCPUs (AMD EPYC).", "r²SCAN relaxation of the glass in our DFT code, 6 runs (125 atoms): 135 to 645 s each on 16 vCPUs (AMD EPYC, Intel Xeon).", "levels of the glass in our DFT code, once with HSE06 and twice with dielectric-dependent PBE0, 6 runs (125 atoms): 434 to 827 s each on 16 vCPUs (AMD EPYC).", "melt and quench of the film with PET-MAD, 16 runs (147 atoms): 1,385 to 2,966 s each on 4 vCPUs (AMD EPYC, Intel Xeon).", "relaxation of the sheet on the film with PET-MAD and D3, 16 runs (183 atoms): 419 to 687 s each on 4 vCPUs (AMD EPYC).", "r²SCAN+rVV10 relaxation of the stack in our DFT code, 15 runs (183 atoms): 72 to 253 s each on 16 vCPUs (AMD EPYC, Intel Xeon).", "r²SCAN+rVV10 relaxation of the stack in our DFT code, with no result as it stopped with an error, 2 runs: 187 to 217 s each on 16 vCPUs (AMD EPYC)."]}